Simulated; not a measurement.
{"formula": "Y3Pd4As4", "space_group": "Immm", "property": "electric field gradients and quadrupole couplings", "method": {"name": "r²SCAN", "program": "dft", "known_error": "In our tests on 74 crystals, 83 quadrupole couplings of various elements lay typically 10% from the measured ones, and within 25% four times in five, though small ones can be far off."}, "notes": ["The gradients are for atoms at rest. Vzz is the tensor's principal value of largest size. A coupling is the size of eQVzz/h, for the isotope's tabulated quadrupole moment Q (Stone, IAEA, INDC(NDS)-0833, 2021). A site's number counts its element's sites in the structure's order."], "caution": "Some of these results are doubtful; see the notes after them.", "values": {"sites": {"Y1": {"Vzz_1e21_V_per_m2": -2.34, "asymmetry": 0.83}, "Y2": {"Vzz_1e21_V_per_m2": 1.73, "asymmetry": 0.96}, "Pd": {"Vzz_1e21_V_per_m2": null}, "As1": {"Vzz_1e21_V_per_m2": 12.8, "asymmetry": 0.5, "Vzz_axis": "along b", "isotope": "75As", "quadrupole_coupling_size_MHz": 96.0, "highest_NQR_line_MHz": 50.0}, "As2": {"Vzz_1e21_V_per_m2": 11.6, "asymmetry": 0.93, "Vzz_axis": "along b", "isotope": "75As", "quadrupole_coupling_size_MHz": 87.0, "highest_NQR_line_MHz": 49.4}}}, "structure": {"cell": {"a": 4.156, "b": 7.138, "c": 13.94}, "sites": [["Y", "2a", 0, 0, 0], ["Y", "4j", 0.5, 0, 0.3716], ["Pd", "8l", 0, 0.2999, 0.3272], ["As", "4h", 0, 0.2003, 0.5], ["As", "4i", 0, 0, 0.2157]], "relaxed_in": "r²SCAN", "starting_structure": "a calculated one from the Alexandria database"}, "ground_state": {"method": "r²SCAN", "program": "dft", "energy_above_hull_meV_per_atom": 34, "magnetic_order": "none"}, "notes_on_the_results": {"notes": ["In 10²¹ V/m², Vzz comes out as −2.19 (asymmetry 0.10) at Pd. That isn't given as a value, since it's what is left of large parts that cancel, on which our codes have disagreed.", "By Löwdin's projections, As1's p orbital along the axis of Vzz holds 1.14 electrons, and the two across it 1.35 each on average; As2's p orbital along the axis of Vzz holds 1.19 electrons, and the two across it 1.32 each on average. These counts move charge from anions to cations, so they compare only between sites with like neighbours, and to about 0.03 electron. In our tests such counts followed large changes of a gradient, but not always those of about 10%.", "At Y1 and Y2, a coarser mesh of k-points may change the gradient by up to a quarter, or by 0.04 × 10²¹ V/m² where it is small.", "Where the asymmetry is near 1, Vzz's sign and axis say little."]}, "run_times": {"this_property": ["r²SCAN single point with electric field gradients (11 atoms, 1,024 k-points): 20 s on 16 vCPUs (AMD EPYC).", "r²SCAN single point with electric field gradients (11 atoms, 432 k-points): 23 s on 4 vCPUs (AMD EPYC).", "r²SCAN single point (11 atoms, 432 k-points): 41 s on 4 vCPUs (AMD EPYC).", "Together these used 9.6 vCPU-minutes."]}}